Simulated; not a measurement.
{"property": "core-level binding energies and their shifts (XPS)", "surface": "bare CoSi₂(111), ending in a Si–Co–Si trilayer", "species": "C2H4 (ethylene), adsorbed whole. 2 of its C are each bonded to 1 Si of the surface.", "structure_from": "r²SCAN+rVV10 in our DFT code relaxed it, after a search with a learned potential. It's the lowest structure found in which the adsorbate stays whole, and its reactions, which may lead lower, weren't searched for. In that functional it lies at -1.31 eV from the clean slab and the free adsorbate.", "series": ["Core levels after adsorption of the C2 hydrocarbons on bare CoSi₂(111), ending in a Si–Co–Si trilayer, changing the order of the C–C bond", "Core levels after adsorption of C2H4 on bare silicides and aluminides, changing the compound"], "slab": "The slab was cut from the bulk crystal, with 3 Si–Co–Si trilayers. The lowest is held at the bulk's places. Here its cell has 54 Si, 27 Co, 2 C and 4 H in all, on 1.10 nm², which makes 0.91 of the added species per nm².", "definition": "A binding energy is the energy that takes one electron out of that atom's core shell, with the other electrons relaxed and the nuclei held, as in the main line of an X-ray photoelectron spectrum (XPS). It counts from the Fermi level. For a shift from a gas, the clean face's work function is added. A shift is this line less the other, so that a positive one is a higher binding energy. Its initial-state part is the change in the depth of the shell's Kohn–Sham level without a hole, and its final-state part is the rest, which is negative where the hole is better screened. Satellites, multiplets and vibrations are left out.", "method": "Plane-wave PAW DFT in VASP 6.6.1, in r²SCAN, RPBE and PBEsol, all on that one structure, with a cutoff of 450 eV, real-space projectors, Gaussian smearing of 0.15 eV, a shifted 3×3 mesh, and the Coulomb kernel cut off across the vacuum. The PAW files are Si_GW, Co, C and H. Each energy is the difference of two self-consistent total energies, with and without the hole (ΔSCF). The hole is spherical and has no spin, and the rest of the core is frozen. The runs have no spin. The electron goes to the Fermi level. Our own classical correction, for a charge and its mirror image with the calculated dipole, takes out the repulsion of the hole's periodic images. Charges are Bader's, from critic2, and count the hole's own. They're only a rough guide to a shift, since a hole makes its atom's basin swell, and the border between two atoms of one element moves easily. So a species' gain of Bader electrons overstates what the hole draws from the slab, most of all where its atom is bonded to the surface. A bond here is a distance within about 0.4 Å of the sum of two covalent radii.", "scale": "The calculation gives only differences, so each functional is made to match one measured line of each element, which no shift depends on: C 1s at 290.84 eV in CH4 gas (as given by Wang and Chong, 2025); Si 2p3/2 at 107.1 eV in SiH4 gas (our estimate from the 107.3 eV that Ozaki et al., 2016 give for Si 2p, which we take for the doublet's centre); Co 2p3/2 at 778.06 eV from the Fermi level in CoTe₂ (as given by Shelke et al., 2025).", "known_errors": "Our lab check was on faces of metals, clean and with atoms or small molecules. r²SCAN missed 19 measured shifts of the substrate's own top atoms by 0.07 eV on average, or 20% of their mean size (RPBE by 0.06 eV and PBEsol by 0.06 eV), and by 0.1 at most, and had the right sign in 15 of the 15 of 0.2 eV or more. It missed 34 binding energies by 0.20 eV on average, or 0.05% (RPBE by 0.26 eV and PBEsol by 0.27 eV), and by 0.7 at most. In a change of those from one species or surface to another it missed by 0.29 eV, or 23% of the changes' mean size. That met our own marks. It had no case like this one, with such a species on this sort of substrate, so these values' errors may be larger. The scale of Co is set in a metallic crystal, and carries over to other materials less well. On such scales r²SCAN's binding energies of gases were off from measurements by -0.1 to +0.1 eV for Sn, -1.2 to -0.3 eV for Ti, -1.1 to -0.3 eV for Cr, +0.3 to +0.4 eV for Fe and +0.2 to +0.9 eV for Co (at most 0.3%), and no other element was tested. A distance between such a line and another element's has that error too, and shifts between like compounds should be surer. On the molecules by which we chose the PAW files, r²SCAN's shifts differed on average from those of all-electron PySCF, whose whole core relaxes, by 0.05 eV for C (1%; 10 molecules; 0.03 eV in the final-state part alone), 0.18 eV for Si (7%; 6 molecules; 0.11 eV in the final-state part alone) and 0.04 eV for Co (5%; 2 molecules; 0.17 eV in the final-state part alone). In tests on Al, Cu or Ru, a line moved by 0.02 eV on average and 0.07 at most with the holes twice as far apart, at the same coverage (6 holes, in PBEsol); by 0.01 eV on average and 0.02 at most with a finer k-mesh (6 holes, in PBEsol); by 0.04 eV on average and 0.14 at most with a cutoff of 600 eV and exact projectors (6 holes, in r²SCAN). At the top of a tall species the holes' distance moved one by 0.11 eV. No thicker slab of a metal was tested. No shift of a surface species from a free molecule was checked against measurements, and such a one also has the error of the face's vacuum level. The lines are for this coverage, and include the field of the species in the other cells. In three PBEsol tests outside metals, a quarter of the coverage moved a line by 0.14 to 0.37 eV, or 14 to 27% of the species' change to the vacuum level. A line also depends on its structure: bonds 0.02 Å shorter moved one molecule's Hf 4f by 0.22 eV.", "substrate": {"about": "Its own lines are of a hole in a supercell of 81 atoms of the bulk crystal, at the slab's calculated lattice. The scales' crystals have lattices of their own, so even a pure metal's line can differ a little from the one that sets its scale.", "binding_energy_eV": {"Co 2p3/2": {"r²SCAN": 778.54, "RPBE": 778.61, "PBEsol": 778.59}, "Si 2p3/2": {"r²SCAN": 99.39, "RPBE": 99.5, "PBEsol": 99.58}}, "clean_face's_work_function_eV": {"r²SCAN": 5.29, "RPBE": 5.06, "PBEsol": 5.2}, "work_function_with_the_species_in_r²SCAN_eV": 4.82}, "lines": [{"line": "C 1s", "atom": "C1", "which_is": "C in C2H4, bonded to 2 H and C, and to Si of the surface", "atoms_like_it_with_itself": 2, "bond_lengths_ang": {"H": [1.09, 1.1], "C": [1.55], "surface Si": [1.94]}, "height_over_the_clean_face's_outermost_heavy_atom_ang": 1.6, "binding_energy_eV": {"r²SCAN": 283.47, "RPBE": 283.56, "PBEsol": 283.65}, "shifts": [{"from": "free C2H4's C bonded to 2 H and C", "eV": {"r²SCAN": -2.07, "RPBE": -2.19, "PBEsol": -2.08}, "initial-state_part_in_r²SCAN_eV": 1.05, "final-state_part_in_r²SCAN_eV": -3.12}], "in_r²SCAN": {"bader_charge_without_and_with_the_hole_e": [-0.6, -1.31], "species'_gain_of_bader_electrons_with_the_hole": 0.53, "correction_for_the_hole's_images_already_included_eV": -0.02}}, {"line": "Si 2p3/2", "atom": "Si2", "which_is": "surface Si bonded to 3 Co and 2 Si, and to C of the species", "atoms_like_it_with_itself": 2, "bond_lengths_ang": {"Co": [2.35, 2.35, 2.4], "Si": [2.49, 2.51], "species C": [1.94]}, "height_over_the_clean_face's_outermost_heavy_atom_ang": -0.1, "binding_energy_eV": {"r²SCAN": 99.1, "RPBE": 99.21, "PBEsol": 99.31}, "shifts": [{"from": "the substrate's own line", "eV": {"r²SCAN": -0.29, "RPBE": -0.29, "PBEsol": -0.26}, "initial-state_part_in_r²SCAN_eV": -0.29, "final-state_part_in_r²SCAN_eV": 0.0}], "in_r²SCAN": {"bader_charge_without_and_with_the_hole_e": [0.94, -0.11], "correction_for_the_hole's_images_already_included_eV": 0.0}}], "agreement_of_the_functionals": {"shifts_whose_sign_they_agree_on": 2, "shifts_whose_sign_they_disagree_on": 0, "their_mean_span": "0.07 eV, or 6% of the shifts' mean size"}, "clean_face's_top_atoms'_binding_energies_in_r²SCAN_eV": ["Si bonded to 3 Co and 3 Si, 0.0 Å deep: 98.54", "Si bonded to 4 Co and 3 Si, 1.4 Å deep: 99.23", "Si bonded to 4 Co, 2.9 Å deep: 99.33"], "structure": {"about": "In Å, with z along the outward normal. The atoms with lines are numbered, and the rest of the species and the slab's nearest atoms follow.", "cell_ang": [[11.259, 0.0, 0.0], [-5.629, 9.75, 0.0], [0.0, 0.0, 20.0]], "atoms": ["C1 0.00 0.00 0.00", "Si2 1.27 -2.08 -1.72", "C 0.77 -1.34 0.00", "H 0.15 -2.13 0.45", "H 1.68 -1.27 0.61", "H -0.99 -0.15 0.45", "H 0.52 0.75 0.60", "Si -0.39 0.79 -1.72", "Co 1.48 -4.36 -2.25", "Co 3.29 -1.12 -2.42", "Co -0.58 -1.23 -3.01", "Si 1.43 -0.07 -3.18", "Si -0.40 -3.44 -3.01", "Si 3.35 -3.32 -3.03", "Si -2.32 -2.23 -1.76", "Co 1.45 2.07 -2.42"]}, "run_times": ["the ground state of a slab in VASP, in PBEsol and then RPBE and then r²SCAN (87 atoms): 1,927 s on 16 vCPUs (AMD EPYC).", "a core hole of a slab in VASP, in PBEsol and then RPBE and then r²SCAN, 2 runs (87 atoms): 1,018 to 1,220 s each on 16 vCPUs (AMD EPYC, Intel Xeon)."]}